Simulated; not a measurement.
{"formula": "BiF3", "space_group": "Pnma", "property": "electric field gradients and quadrupole couplings", "method": {"name": "r²SCAN", "program": "our DFT code", "known_error": "In our tests on 74 crystals, 83 quadrupole couplings of various elements lay typically 10% from the measured ones, and within 25% four times in five, though small ones can be far off."}, "notes": ["The gradients are for atoms at rest. Vzz is the tensor's principal value of largest size. A coupling is the size of eQVzz/h, for the isotope's tabulated quadrupole moment Q (Stone, IAEA, INDC(NDS)-0833, 2021, and for Bi arXiv:2503.19488). A site's number counts its element's sites in the structure's order. The gradients are calculated with harder PAW data than usual, which can change the gradients at elements other than Bi by about a tenth.", "Spin–orbit coupling is left out, which can move the gradients at and beside Bi. In our tests it moved some heavy elements' by next to nothing, and Bi's in Bi₂Se₃ by over half.", "The remaining notes are on the crystal's structure and ground state.", "Without spin–orbit coupling, the gap in r²SCAN of a compound of Pb, Bi or Po can be far wider than the real one, as it is in PbTe and Bi₂Te₃.", "With spin–orbit coupling a gap in r²SCAN is usually too narrow, so it needn't be nearer the real one than the gap without."], "values": {"sites": {"Bi": {"Vzz_1e21_V_per_m2": 8.17, "asymmetry": 0.7, "Vzz_axis": "at 53° to its shortest bond (to F)", "isotope": "209Bi", "quadrupole_coupling_size_MHz": 83.4, "highest_NQR_line_MHz": 13.3}, "F1": {"Vzz_1e21_V_per_m2": 9.12, "asymmetry": 0.66}, "F2": {"Vzz_1e21_V_per_m2": -6.58, "asymmetry": 0.62}}}, "structure": {"cell": {"a": 6.552, "b": 7.051, "c": 4.814}, "sites": [["Bi", "4c", 0.1368, 0.25, 0.0355], ["F", "4c", 0.4635, 0.25, 0.876], ["F", "8d", 0.1641, 0.5594, 0.8593]], "relaxed_in": "r²SCAN", "starting_structure": "a calculated one from the Materials Project"}, "ground_state": {"method": "r²SCAN", "program": "our DFT code", "energy_above_hull_meV_per_atom": 0, "magnetic_order": "none"}, "notes_on_the_results": {"notes": ["By Löwdin's projections, Bi's p orbital along the axis of Vzz holds 0.39 electrons, and the two across it 0.42 each on average. These counts move charge from anions to cations, so they compare only between sites with like neighbours, and to about 0.03 electron. So small an imbalance says little about the gradient.", "The remaining notes are on the crystal's structure and ground state.", "Only estimates put some other structures of this formula higher, so one may still be lower. They rest partly on stored DFT results in ABINIT's r²SCAN and our DFT code's r²SCAN+D4, shifted by a fit to the scale of our DFT code's r²SCAN, and partly on structures that a learned potential relaxed, and DFT didn't."]}, "run_times": {"this_property": ["Our DFT code, r²SCAN single point with electric field gradients (16 atoms, 200 k-points, 800 eV cutoff): 20 s on 4 vCPUs (AMD EPYC).", "Our DFT code, r²SCAN single point (16 atoms, 200 k-points): 14 s on 4 vCPUs (AMD EPYC).", "Together these used 2.3 vCPU-minutes."]}}